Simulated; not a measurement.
{"formula": "CrOF", "space_group": "Pmmn", "property": "surface energy and band edges", "of": {"face": "(0 0 1)", "termination": "F, with Cr at 1.24 Å beneath it as cut"}, "method": {"name": "r²SCAN+U+rVV10 (U = 1 eV on Cr) on a slab, with HSE06 for the band edges that are marked so", "program": "dft", "known_error": "Magnets with a gap are untested, and on ten faces of other crystals ionisation energies were on average 0.8 eV too low in r²SCAN and 0.4 eV off in HSE06, and up to 1.7 and 1.1 too low. No slab in those tests had a U."}, "notes": ["The slab was started in the crystal's magnetic order, and no other was tried at the face.", "Layers, chains or molecules can stay where the learned potential left them, with forces under the limit, so the outer atoms' moves are unsure.", "The moments are sizes, for each element's outermost atoms, however deep those lie. Each is within a sphere whose radius is about 0.4 of its atom's shortest bond, so a change in that bond at the face changes the value by that alone.", "The cut breaks no bond between nearest neighbours.", "With a U, the d or f electrons at a face may have several states, and no other was sought.", "The slab is bare and stoichiometric. A learned potential (PET-OMat) chose its cut and starting positions, from which r²SCAN+U+rVV10 relaxed it, with its middle held. A reconstruction may have been missed.", "The remaining notes are on the crystal's structure and ground state.", "In our tests on oxides, the gap in r²SCAN with a U missed measured ones by 0.5 eV on average, and was about as often too wide as too narrow.", "r²SCAN+U+rVV10 can choose the wrong magnetic order, or give one to a crystal that really has none."], "values": {"surface_energy_J_per_m2": 0.23, "cleavage_energy_meV_per_A2": 28.5, "ionisation_energy_eV": 7.41, "electron_affinity_eV": 4.97, "ionisation_energy_hse06_eV": 8.45, "electron_affinity_hse06_eV": 4.38, "gap_at_face_eV": 2.44, "tensile_surface_stress_averaged_over_directions_N_per_m": 0.2, "outer_atoms_move_out_from_slab_middle_A": {"F": 0.0}, "moment_within_spheres_of_topmost_atoms_μB": {"Cr": 2.45}, "their_moment_within_spheres_in_the_crystal_μB": {"Cr": 2.45}}, "structure": {"origin_choice": 2, "cell": {"a": 2.993, "b": 3.878, "c": 5.535}, "sites": [["Cr", "2a", 0.25, 0.25, 0.1555], ["O", "2b", 0.25, 0.75, 0.0819], ["F", "2b", 0.25, 0.75, 0.6213]], "relaxed_in": "r²SCAN+U+rVV10 (U = 1 eV on Cr)", "starting_structure": "a calculated one from the Materials Project", "slab": {"atoms": 24, "thickness_A": 22.1, "surface_cell": {"a": 2.99, "b": 3.88, "gamma": 90.0}}}, "ground_state": {"method": "r²SCAN+U+rVV10", "program": "dft", "energy_above_hull_meV_per_atom": 43, "magnetic_order": "antiferromagnetic"}, "notes_on_the_results": {"notes": ["The remaining notes are on the crystal's structure and ground state.", "An estimate puts this formula's other structure higher. It rests on a stored DFT result in the DFT code's r²SCAN+U, shifted by a fit to the scale of the DFT code's r²SCAN+U+rVV10. Only the shift depends on a structure that a learned potential relaxed."]}, "run_times": {"this_property": ["The learned potential PET-OMat, first guess at the structure, which DFT may not use (12 atoms): 11 s on 4 vCPUs (AMD EPYC).", "The learned potential PET-OMat, screening and relaxations of candidate slabs (at most 96 atoms, 13 faces): 4.6 min on 16 vCPUs (AMD EPYC).", "r²SCAN+U+rVV10 relaxation in a fixed cell, 2 runs (30 k-points, spin-polarised, cell with vacuum, 3 steps): 15 s (12 atoms) and 23 s (24 atoms) on 16 vCPUs (Intel Xeon).", "r²SCAN+U+rVV10 single point, 3 runs (12 atoms, spin-polarised): from 17 s (20 k-points, cell with vacuum) to 36 s (42 k-points, cell with vacuum) on 4 vCPUs (Intel Xeon), summing to 73 s.", "r²SCAN+U+rVV10 single point (24 atoms, 42 k-points, spin-polarised, cell with vacuum): 27 s on 16 vCPUs (Intel Xeon).", "r²SCAN+U+rVV10 single point with band energies (24 atoms, 42 k-points, bands at 51 k-points, spin-polarised, cell with vacuum): 37 s on 16 vCPUs (Intel Xeon).", "r²SCAN+U+rVV10 single point with band energies (12 atoms, 72 k-points, bands at 1 k-point, spin-polarised): 12 s on 4 vCPUs (Intel Xeon).", "HSE06 single point with band energies (12 atoms, 72 k-points, bands at 4 k-points, spin-polarised): 26 s on 16 vCPUs (AMD EPYC).", "HSE06 single point (12 atoms, 20 k-points, spin-polarised, cell with vacuum): 47 s on 16 vCPUs (Intel Xeon).", "Together these used 2.1 vCPU-hours."]}}